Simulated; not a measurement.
{"formula": "Ce3Cu4Ge4", "space_group": "Immm", "property": "electric field gradients and quadrupole couplings", "method": {"name": "r²SCAN", "program": "dft", "known_error": "In our tests on 74 crystals, none a known magnet or with a U, 83 quadrupole couplings lay typically 10% from the measured ones, but small ones can be far off, and in four salts with nearly degenerate d orbitals Fe's Mössbauer splittings were mostly 1.6 to 3 times too large."}, "notes": ["The gradients are for atoms at rest. Vzz is the tensor's principal value of largest size. A coupling is the size of eQVzz/h, for the isotope's tabulated quadrupole moment Q (Stone, IAEA, INDC(NDS)-0833, 2021). A site's number counts its element's sites in the structure's order.", "Spin–orbit coupling is left out, which can move the gradients at and beside Ce. In our tests it moved some heavy elements' by next to nothing, and Bi's in Bi₂Se₃ by over half.", "The gradients are those of the magnetic state, whose order, uneven filling of the orbitals or slight distortion can give a site a gradient or an asymmetry that the structure's symmetry forbids. Where it makes a site's atoms differ, the largest is given. An NQR line leaves out the hyperfine field of that order, which would split it.", "The remaining notes are on the crystal's structure and ground state.", "r²SCAN leaves the 4f electron of trivalent Ce at the Fermi level, which can make an insulator a metal. A partly filled 4f shell has several states in r²SCAN, and a calculation can end in one that is up to 0.1 eV per atom above the lowest.", "r²SCAN can give a metal moments that are too large, or that the real one lacks, and can choose the wrong order."], "caution": "Some of these results are doubtful; see the notes after them.", "structure": {"cell": {"a": 4.357, "b": 6.686, "c": 14.253}, "sites": [["Ce", "2a", 0, 0, 0], ["Ce", "4j", 0.5, 0, 0.3651], ["Cu", "8l", 0, 0.3155, 0.3354], ["Ge", "4h", 0, 0.1869, 0.5], ["Ge", "4i", 0, 0, 0.2162]], "relaxed_in": "r²SCAN", "starting_structure": "a calculated one from the Materials Project"}, "values": {"sites": {"Ce1": {"Vzz_1e21_V_per_m2": null}, "Ce2": {"Vzz_1e21_V_per_m2": null}, "Cu": {"Vzz_1e21_V_per_m2": -1.65, "asymmetry": 0.73, "Vzz_axis": "at 21° to its shortest bond (to Cu)", "isotope": "63Cu", "quadrupole_coupling_size_MHz": 8.76, "highest_NQR_line_MHz": 4.76}, "Ge1": {"Vzz_1e21_V_per_m2": 7.36, "asymmetry": 0.89, "isotope": "73Ge", "quadrupole_coupling_size_MHz": 34.9, "highest_NQR_line_MHz": 5.43}, "Ge2": {"Vzz_1e21_V_per_m2": 7.02, "asymmetry": 0.97, "isotope": "73Ge", "quadrupole_coupling_size_MHz": 33.3, "highest_NQR_line_MHz": 5.1}}}, "ground_state": {"method": "r²SCAN", "program": "dft", "energy_above_hull_meV_per_atom": 24, "magnetic_order": "antiferromagnetic", "kind_of_order_is_decided_in_this_method": false}, "notes_on_the_results": {"notes": ["In 10²¹ V/m², Vzz comes out as −5.76 (asymmetry 0.23) at Ce1 and +8.02 (asymmetry 0.39) at Ce2. That isn't given as a value, since the f shell may be partly filled, and this calculation can't be relied on for which of its orbitals are filled.", "At Cu, a coarser mesh of k-points changes the gradient by 24%.", "By Löwdin's projections, Cu's d orbitals hold 9.71 electrons, and dxy + dx²−y² − (dxz + dyz)/2 − dz² is +0.01, with z along the axis of Vzz. These counts move charge from anions to cations, so they compare only between sites with like neighbours, and to about 0.03 electron. A positive imbalance makes Vzz more positive, but uneven p orbitals, which aren't counted, often outweigh it.", "At Ge1 and Ge2, a coarser mesh of k-points may change the gradient by up to a quarter, or by 0.04 × 10²¹ V/m² where it is small.", "Where the asymmetry is near 1, Vzz's sign and axis say little.", "The remaining notes are on the crystal's structure and ground state.", "Another structure of this formula, one from OQMD in space group Immm too but with its atoms arranged differently, lies 22 meV per atom below the crystal.", "The magnetic order is undecided, since the states that were compared may fill their orbitals differently."]}, "run_times": {"this_property": ["r²SCAN single point with electric field gradients, 2 runs (22 atoms, spin-polarised): 4.8 min (240 k-points) and 25 min (480 k-points) on 32 vCPUs.", "r²SCAN single point (22 atoms, 240 k-points, spin-polarised): 5.9 min on 32 vCPUs (AMD EPYC).", "Together these used 19 vCPU-hours."]}}